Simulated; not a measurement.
{"formula": "La3In2Sn", "space_group": "P-3m1", "property": "plasma frequency and Fermi velocity", "method": {"name": "r²SCAN", "program": "The DFT code and BoltzTraP2 26.3.1", "known_error": "In our tests on 28 metals, its plasma frequencies missed the measured ones by 13% in the median and were mostly too high, most of all in the magnets Fe and FeSn, at 1.7 and 2.6 times the measured."}, "notes": ["BoltzTraP2 interpolated the bands from 394 irreducible k-points. The sums over the Fermi surface are at 300 K, without spin–orbit coupling. The plasma frequency is Drude's, unscreened. All electrons are taken to have one mean free path λ, which isn't calculated. Correlations that make electrons heavier are left out."], "values": {"plasma_frequency_eV": 3.01, "rms_fermi_velocity_1e5_m_per_s": 4.89, "resistivity_times_mean_free_path_1e-16_ohm_m2": 30.0, "lowest_plasma_frequency_eV": 2.96, "highest_plasma_frequency_eV": 3.12, "resistivity_times_mean_free_path_along_best_axis_1e-16_ohm_m2": 29.4, "resistivity_times_mean_free_path_along_worst_axis_1e-16_ohm_m2": 31.4}, "structure": {"cell": {"a": 5.587, "c": 6.883}, "sites": [["La", "1a", 0, 0, 0], ["La", "2d", "1/3", "2/3", 0.3612], ["In", "2d", "1/3", "2/3", 0.8609], ["Sn", "1b", 0, 0, 0.5]], "relaxed_in": "r²SCAN", "starting_structure": "a calculated one from the Alexandria database"}, "ground_state": {"method": "r²SCAN", "program": "dft", "energy_above_hull_meV_per_atom": 74, "magnetic_order": "none"}, "notes_on_the_results": {"notes": ["The plasma frequency is 2.96 eV in the ab plane and 3.12 along c, with a root mean square of 3.01. On their own k-mesh, these sums have 0.45 states per eV and atom at the Fermi level.", "The resistivity times λ is 29.4 × 10⁻¹⁶ Ω m² in the ab plane and 31.4 along c, with a harmonic mean of 30.0."]}, "run_times": {"this_property": ["r²SCAN single point with band energies, 2 runs (6 atoms, 288 k-points): 13 s (bands at 60 k-points) and 18 s (bands at 131 k-points) on 4 vCPUs (AMD EPYC).", "r²SCAN single point with band energies, 3 runs (6 atoms, 288 k-points): from 13 s (bands at 394 k-points) to 17 s (bands at 320 k-points) on 16 vCPUs (AMD EPYC), summing to 43 s.", "BoltzTraP2, band interpolation and Boltzmann transport, 3 runs (6 atoms, 5 bands): from 3 s (60 irreducible k-points) to 6 s (394 irreducible k-points) on 4 vCPUs (AMD EPYC), summing to 13 s.", "Together these used 14 vCPU-minutes."]}}